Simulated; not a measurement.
{"formula": "Ag3VS4", "space_group": "C2/c", "property": "spin–orbit splittings at the band edges", "method": {"name": "r²SCAN with spin–orbit coupling", "program": "dft", "known_error": "In our tests on 11 semiconductors with no atom heavier than tellurium, r²SCAN's split-off energies were typically 5% under the measured ones (in Carrier and Wei, arXiv:cond-mat/0403409), while its gaps are usually too narrow, and its spin splittings have had only one test against measurement (Sakano et al., arXiv:1205.3005)."}, "notes": ["The bands, and so the gap, were made self-consistent with spin–orbit coupling, with no atom moved.", "The crystal has an inversion, which with time reversal keeps every level twofold, so no band's spins are split.", "Coordinates of k are in the reciprocal axes of the conventional cell.", "The remaining notes are on the crystal's structure and ground state.", "r²SCAN puts Cu's and Ag's filled d levels too high, so such a compound's gap is typically 0.6 to 1.1 eV too narrow, and can close."], "caution": "The crystal's structure or ground state is in some doubt; see the notes after the results.", "structure": {"cell": {"a": 12.321, "b": 5.743, "c": 11.607, "beta": 120.37}, "sites": [["Ag", "4a", 0, 0, 0], ["Ag", "8f", 0.2228, -0.2855, 0.357], ["V", "4e", 0, 0.3258, 0.25], ["S", "8f", 0.0884, 0.4718, 0.9284], ["S", "8f", 0.1368, 0.1026, 0.2327]], "relaxed_in": "r²SCAN", "starting_structure": "a calculated one from the Open Quantum Materials Database"}, "values": {"r²SCAN_gap_without_the_coupling_eV": 0.63, "r²SCAN_gap_with_the_coupling_eV": 0.62, "valence_top_at": "near k = (0, 0.5, 0)", "conduction_bottom_at": "zone-boundary point k = (1, 0, 0)", "valence_spin_splitting_meV": 0, "valence_spin_splitting_coefficient_α_eV_Å": 0, "conduction_spin_splitting_meV": 0, "conduction_spin_splitting_coefficient_α_eV_Å": 0}, "ground_state": {"method": "r²SCAN", "program": "dft", "energy_above_hull_meV_per_atom": 67, "magnetic_order": "none"}, "notes_on_the_results": {"notes": ["Without the coupling, neither edge is a threefold level that lies clear of the other bands, so no split-off energy is given.", "The remaining notes are on the crystal's structure and ground state.", "The crystal's relaxation moved far from the starting structure.", "The crystal lies 67 meV per atom above another structure of this formula, one from our own calculations in space group Pmn2_1."]}, "run_times": {"this_property": ["r²SCAN+SOC single point with band energies (16 atoms, 48 k-points, with a search for the band edges over many further k-points): 19 s on 16 vCPUs (AMD EPYC)."]}}